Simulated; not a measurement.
{"formula": "Zr2Ru", "space_group": "I4/mmm", "property": "Mössbauer parameters", "of": {"nucleus": "99Ru"}, "method": {"name": "r²SCAN", "program": "dft", "known_error": "In our tests its isomer shifts missed 11 measured ones by 0.06 mm/s on average, of a range of 1.9."}, "notes": ["The parameters are for atoms at rest. Velocities are for the γ ray of 89.4 keV. The coupling is eQVzz, for the excited level's tabulated quadrupole moment Q of +231 mb (Stone, IAEA, INDC(NDS)-0833, 2021).", "The isomer shift is against Ru metal, from the density at the nucleus by a straight line that is fitted to the measured shifts of 11 sites. Four of those are complex ions, which we calculated in salts of our own choice. We haven't compared this nucleus's calculated couplings with measured ones."], "caution": "The crystal's structure or ground state is in some doubt; see the notes after the results.", "structure": {"cell": {"a": 3.289, "c": 10.577}, "sites": [["Zr", "4e", 0, 0, 0.3482], ["Ru", "2a", 0, 0, 0]], "relaxed_in": "r²SCAN", "starting_structure": "a calculated one from the Open Quantum Materials Database"}, "values": {"sites": {"Ru": {"isomer_shift_mm_per_s": -0.06, "quadrupole_coupling_mm_per_s": -0.05, "Vzz_1e21_V_per_m2": -0.68, "asymmetry": 0, "Vzz_axis": "along c"}}}, "ground_state": {"method": "r²SCAN", "program": "dft", "energy_above_hull_meV_per_atom": 41, "magnetic_order": "none"}, "notes_on_the_results": {"notes": ["By Löwdin's projections, Ru's d orbitals hold 7.44 electrons, and dxy + dx²−y² − (dxz + dyz)/2 − dz² is +0.03, with z along the axis of Vzz. These counts move charge from anions to cations, so they compare only between sites with like neighbours, and to about 0.03 electron. A positive imbalance makes Vzz more positive, but uneven p orbitals, which aren't counted, often outweigh it.", "The remaining notes are on the crystal's structure and ground state.", "Another structure of this formula, one from Alexandria in space group P4/mmm, lies 19 meV per atom below the crystal."]}, "run_times": {"this_property": ["r²SCAN single point with electric field gradients (3 atoms, 18,432 k-points): 23 s on 16 vCPUs (Intel Xeon).", "r²SCAN single point with electric field gradients (3 atoms, 7,776 k-points): 38 s on 4 vCPUs (Intel Xeon).", "r²SCAN single point (3 atoms, 4,000 k-points): 16 s on 4 vCPUs (Intel Xeon).", "Together these used 9.7 vCPU-minutes."]}}